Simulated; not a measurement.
{"step": "cyclo[CH(SiCl3)CHCHCHCH]* → (Cp)* + SiCl3*", "abbreviations": {"Cp": "cyclopentadienyl, C5H5"}, "face": "CoSi₂(111)", "about": "Part of a network of reactions for the thermal atomic layer deposition of CoSi2 on itself. The slab was cut from the crystal at rev-vdW-DF2's lattice (a = 5.349 Å), and is 10.7 Å thick, with its lowest 50% of atoms held and Si outermost. In rev-vdW-DF2 it had the lowest surface energy of 18 endings of 9 low-index faces that aren't polar, each in its smallest cell, at chemical potentials midway between those of the film's equilibria with its two neighbouring solids. In rev-vdW-DF2's tests of this slab with Cl, CO and an adatom, a finer k-mesh than the energies' moved an energy of adsorption by up to 0.02 eV (1.6%), a wider cell (where the site was the same) by 0.01 eV (1.2%), and more held layers by 0.09 eV (7.5%), where the percentages are of those energies' mean size.", "method": "Plane-wave PAW DFT in our DFT code. rev-vdW-DF2 made the structures and vibrations, from starts that learned potentials proposed, and r²SCAN+rVV10, optB88-vdW and RPBE are single points on those structures. optB88-vdW is close kin to rev-vdW-DF2, so their agreement shows little, and RPBE has no dispersion, so it binds large fragments too weakly. A star marks what is adsorbed. Each fragment is alone in its cell on a clean face, where a film that grows is crowded and rough. Energies are electronic, with no zero-point energy unless they say so. The slab is Co36Si72, with its lowest 54 atoms held, in a cell of 1.12 nm² by 30 Å, with a dipole correction. Its k-mesh is 2×2 shifted for structures and 3×3 shifted for energies, which are extrapolated from a Gaussian smearing of 0.2 eV. Each energy had a search for lower electronic states. rev-vdW-DF2's also tested for a magnet, and the other methods have spin only where it found one. Wavenumbers are with the slab held still, so by the reduced mass the stretch of a bond to one of its atoms is too low, by up to about half where that atom is much the lighter. Reactants and products are each at their lowest found, and apart, from runs that aren't among those timed here. For a metal complex that any cycle doses, a whole silane, H2, O2, O3 and N2O, that is only among the forms in which it lands from the gas. Free molecules and solids were relaxed in rev-vdW-DF2 too, in cells and meshes of their own, and each method has one cutoff for them and the slab. Atoms count as bonded within 1.22 times the sum of their covalent radii plus 0.1 Å, and hollows of different stacking aren't told apart.", "search": "The learned potential PET-MAD began 18 scans and 40 guesses with the bonds half made, and refined the lowest, which it also tried at 24 other places. Another learned potential climbed from 32 copies of the lowest tops. DFT tried 1 of the lowest paths, and a lower one may exist. Moves between sites and conformers are taken to be faster than the step. One calculator jumped between all these structures, which is the likely cause of any warning on its trajectory's energy.", "known_errors": ["Against 15 barriers of small molecules on Ru, Rh, Ir and NiAl, derived from measurements (three are those of functionals that match molecular beams, one of them RPBE), the mean absolute error was 0.41 eV (46% of the mean size) in rev-vdW-DF2, 0.50 (55%) in r²SCAN+rVV10, 0.35 (39%) in optB88-vdW and 0.16 (18%) in RPBE. On average rev-vdW-DF2 put the 7 from the gas 0.56 eV (77%) too low, the 5 splittings on the surface 0.29 eV (31%) too low and the 3 recombinations 0.28 eV (22%) too high. In rev-vdW-DF2, 29 differences between them of over 0.2 eV (0.87 on average) were 58% off, and 86% had the right sign. So rev-vdW-DF2 missed our pass mark (0.2 eV and 25%, with differences under 50% off and 85% right in sign). RPBE met it. Trends between faces are barely tested. No measured case had a halogen, a precursor or a large ligand, or was on Mo or a silicide.", "A random 162 steps were searched again on PET-MAD alone, about three times as hard and from another seed. In rev-vdW-DF2 its top was over 0.1 eV lower (about 14% of a typical barrier) in 24, and that much higher in 11. Only 10 of the lower ones were converged saddles that lead to the products, and those were at most 0.5 eV lower.", "As a test of the program alone, VASP made r²SCAN+rVV10 single points on the same structures for 1099 steps of smaller fragments without spin. Its barriers differed from our DFT code's by a mean 0.004 eV (0.6% of their mean size), and by at most 0.03."], "outcome": "The top is a saddle that was converged on DFT's forces, with a negative curvature along its mode. DFT relaxations from its two sides gave the structures before and after it. Those could stop at 0.05 eV/Å, so either may be a shelf and no true minimum.", "top_above_the_reactants_eV": {"rev-vdW-DF2": 1.24, "r²SCAN+rVV10": 1.23, "optB88-vdW": 1.32, "RPBE": 1.77, "range": "0.54 eV, 39% of their mean size (0.09 eV without RPBE)"}, "top_above_the_free_molecule_eV": {"rev-vdW-DF2": 0.47, "r²SCAN+rVV10": 0.36, "optB88-vdW": 0.47, "RPBE": 2.15, "range": "1.79 eV, 208% of their mean size (0.11 eV without RPBE)", "signs": "agree"}, "reaction_energy_eV": {"rev-vdW-DF2": -0.75, "r²SCAN+rVV10": -0.98, "optB88-vdW": -0.54, "RPBE": -0.25, "range": "0.73 eV, 116% of their mean size (0.44 eV without RPBE)", "signs": "agree"}, "rates": {"about": "By transition-state theory, at kT/h over the highest in free energy of the top and the two sides, with no tunnelling, diffusion or count of equivalent paths. Where two fragments meet, a constant is per site, and is to be multiplied by both coverages. The adsorbate's atoms vibrate harmonically on a rigid slab, with imaginary modes and those under 50 cm⁻¹ raised to that, which understates the entropy of what is loosely bound.", "°C": [200, 300, 400], "forward": {"rev-vdW-DF2_zero_point_change_to_the_top_eV": -0.06, "rev-vdW-DF2_prefactor_over_the_top_at_300_°C_per_s": "2.5e+11", "log10_rate_constant_per_s": {"rev-vdW-DF2": [-1.2, 1.0, 2.6], "r²SCAN+rVV10": [-1.1, 1.1, 2.6], "optB88-vdW": [-2.1, 0.3, 1.9], "RPBE": [-6.8, -3.6, -1.4], "range": [5.7, 4.7, 4.0], "range_without_RPBE": [1.0, 0.8, 0.7]}}, "backward": {"rev-vdW-DF2_zero_point_change_to_the_top_eV": -0.03, "rev-vdW-DF2_prefactor_over_the_top_at_300_°C_per_s": "7.5e+11", "log10_rate_constant_per_s": {"rev-vdW-DF2": [-9.0, -5.4, -2.8], "r²SCAN+rVV10": [-11.4, -7.3, -4.5], "optB88-vdW": [-7.7, -4.3, -1.9], "RPBE": [-9.3, -5.6, -3.0], "range": [3.7, 3.0, 2.6], "range_without_RPBE": [3.7, 3.0, 2.6]}}, "from_the_gas": {"about": "Of an ideal gas that is trapped at every collision, and then either leaves or takes this step, on 15 sites a nm².", "collisions_per_site_and_s_at_10_Pa": [5700.0, 5200.0, 4800.0], "log10_chance_per_collision": {"rev-vdW-DF2": [-11.5, -10.6, -9.9], "r²SCAN+rVV10": [-10.3, -9.6, -9.1], "optB88-vdW": [-11.5, -10.6, -9.9], "RPBE": [-29.5, -25.4, -22.5], "range": [19.2, 15.8, 13.4], "range_without_RPBE": [1.2, 1.0, 0.8]}}}, "in_rev-vdW-DF2": {"apart": {"cyclo[CH(SiCl3)CHCHCHCH]*": "C to 1 Si", "(Cp)*": "C to 1 Si; C to 1 Co and 1 Si (×2)", "SiCl3*": "Si to 1 Co"}, "along_the_path": {"before": {"eV_against_the_top_on_the_structures_mesh": -1.36, "parting_Si2–C5_Å": 1.88, "bonded": "C to 1 Si (×2)"}, "top": {"eV_against_the_top_on_the_structures_mesh": 0.0, "parting_Si2–C5_Å": 2.19, "bonded": "Si to 1 Si; H to 1 Co; C to 1 Si (×2)"}, "after": {"eV_against_the_top_on_the_structures_mesh": -1.38, "parting_Si2–C5_Å": 3.35, "bonded": "Si to 1 Si; C to 1 Co; C to 1 Si (×2)"}}, "at_the_top": {"bonds_to_the_slab_Å": {"Si2–Si(s)": [2.65], "H6–Co(s)": [1.64], "C7–Si(s)": [2.02], "C13–Si(s)": [2.0]}, "own_bonds_Å": {"Cl1–Si2": 2.1, "Si2–Cl3": 2.15, "Si2–Cl4": 2.1, "Si2–C5": 2.19, "C5–C7": 1.52, "C7–C9": 1.48, "C9–C11": 1.36, "C5–C13": 1.53, "C11–C13": 1.48}, "bader_charge_e": -1.21, "bader_charges_e": {"Cl1": -0.71, "Si2": 2.15, "Cl3": -0.72, "Cl4": -0.73, "C5": -0.32, "C7": -0.48, "C9": -0.03, "C11": -0.03, "C13": -0.5}, "work_function_eV": {"clean": 5.15, "with_it": 5.43}, "d_band_centre_of_the_bonded_atoms_when_clean_eV": -1.26, "largest_move_of_a_slab_atom_Å": 0.2, "wavenumbers_cm-1": "44i 35 47 82 100 112 122 139 170 181 205 234 241 309 351 396 429 497 589 609 708 752 772 797 878 909 960 974 998 1011 1061 1089 1198 1225 1319 1381 1519 2459 2974 2997 3098 3117", "structure_Å": "Cl1 0.00 0.00 4.35; Si2 1.09 0.57 2.65; Cl3 2.71 -0.81 2.96; Cl4 2.10 2.37 3.10; C5 -0.68 1.47 1.75; H6 -0.06 1.36 0.82; C7 -0.98 2.95 2.01; H8 -0.24 3.50 2.59; C9 -2.35 2.94 2.56; H10 -2.83 3.82 2.99; C11 -2.91 1.70 2.51; H12 -3.90 1.45 2.88; C13 -2.01 0.70 1.89; H14 -1.93 -0.24 2.45; Si(s) 1.33 0.07 0.05; Co(s) -0.65 1.32 -0.71; Si(s) -0.80 3.60 0.11; Si(s) -2.62 0.20 0.05"}}, "notes": ["cyclo[CH(SiCl3)CHCHCHCH]* is taken as it lands from the gas, with no full bond from its Si to the slab. A form with one may be much lower, and may be the one in which it lands on another face.", "In RPBE the reactant lies above the free molecule at this structure, so that method's rates here mean little."], "run_times": ["a search for a fragment's poses with the learned potential PET-MAD (122 atoms): 1,243 s on 16 vCPUs (AMD EPYC).", "a search for a step's saddles with the learned potential PET-MAD (122 atoms): 3,327 s on 16 vCPUs (AMD EPYC).", "rev-vdW-DF2 search for a saddle and its ends in our DFT code, with the learned potential PET-MAD choosing the steps (122 atoms): 959 s on 16 vCPUs (AMD EPYC).", "rev-vdW-DF2 relaxation of a slab in our DFT code (108 atoms): 32 s on 16 vCPUs (AMD EPYC).", "rev-vdW-DF2 single point on a slab in our DFT code, with a search for lower electronic states, 3 runs (108 to 122 atoms): 27 to 504 s each on 16 vCPUs (AMD EPYC).", "r²SCAN+rVV10 single point on a slab in our DFT code, with a search for lower electronic states, 2 runs (108 to 122 atoms): 159 to 394 s each on 16 vCPUs (AMD EPYC, Intel Xeon).", "optB88-vdW single point on a slab in our DFT code, with a search for lower electronic states, 2 runs (108 to 122 atoms): 43 to 77 s each on 16 vCPUs (AMD EPYC).", "RPBE single point on a slab in our DFT code, with a search for lower electronic states, 2 runs (108 to 122 atoms): 38 to 86 s each on 16 vCPUs (AMD EPYC).", "searches for saddles and their ends with a learned potential, and not DFT (122 atoms): 34 s on one shared H100.", "rev-vdW-DF2 force constants of an adsorbate by finite differences in our DFT code, 3 runs (122 atoms): 678 to 945 s each on 16 vCPUs (AMD EPYC)."]}